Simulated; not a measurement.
{"formula": "Ag2AuPS4", "space_group": "Fmm2", "property": "Seebeck coefficient against doping and temperature", "of": {"carriers": "holes"}, "method": {"name": "Boltzmann equation at a constant relaxation time, on r²SCAN's bands with spin–orbit coupling", "program": "The DFT code and BoltzTraP2 26.3.1", "known_error": "In our only tests with gaps over 1 eV in r²SCAN, on three oxides and TiCoSb, whose gaps reach 2.2 eV, it fell short of all 14 measured coefficients, typically by a third."}, "notes": ["BoltzTraP2 interpolated the bands from 285 k-points that symmetry leaves distinct, and misses further points near the edges by about 1 meV.", "Each mass is that of one parabolic band with as many holes and the same conductivity or Seebeck coefficient.", "The values without an axis are for grains of all orientations side by side.", "While one sign of carrier conducts, the coefficient depends on how the relaxation time changes with energy, and not on its length. The second set of values has scattering in proportion to the density of states, which in doped crystals missed measurements by more, nearly always falling short, and sometimes had the wrong sign.", "Doping only moves the Fermi level in the static crystal's bands, which is crude at 10²¹ per cm³. Phonon drag and polarons are left out, and whether the crystal can be so doped or so heated isn't calculated.", "The remaining notes are on the crystal's structure and ground state.", "r²SCAN puts Cu's and Ag's filled d levels too high, so such a compound's gap is typically 0.6 to 1.1 eV too narrow, and can close."], "caution": "Some of these results are doubtful; see the notes after them.", "values": {"net_doping_per_cm3": [1e+18, 1e+19, 1e+20, 1e+21], "seebeck_coefficient_microvolt_per_K": {"300 K": [521, 325, 150, 77], "600 K": [648, 451, 264, 126], "900 K": [724, 528, 334, 164]}, "seebeck_coefficient_with_scattering_by_density_of_states_microvolt_per_K": {"300 K": [459, 264, 91, -3], "600 K": [554, 357, 167, 24], "900 K": [603, 425, 230, 65]}, "seebeck_coefficient_by_axis_microvolt_per_K": {"a": {"300 K": [515, 318, 140, 55], "600 K": [624, 427, 238, 101], "900 K": [696, 502, 308, 143]}, "b": {"300 K": [532, 337, 164, 94], "600 K": [676, 479, 292, 144], "900 K": [748, 550, 356, 176]}, "c": {"300 K": [534, 339, 169, 103], "600 K": [687, 490, 303, 150], "900 K": [758, 563, 368, 186]}}, "conductivity_over_relaxation_time_1e18_per_ohm_m_s": {"300 K": [0.028, 0.28, 2.6, 19], "600 K": [0.022, 0.22, 2.1, 16], "900 K": [0.017, 0.17, 1.6, 13]}, "conductivity_over_relaxation_time_by_axis_1e18_per_ohm_m_s": {"a": {"300 K": [0.053, 0.52, 4.7, 25], "600 K": [0.037, 0.37, 3.4, 21], "900 K": [0.025, 0.25, 2.4, 17]}, "b": {"300 K": [0.022, 0.22, 2.1, 21], "600 K": [0.021, 0.2, 2.0, 19], "900 K": [0.018, 0.18, 1.8, 16]}, "c": {"300 K": [0.0084, 0.084, 0.82, 9.3], "600 K": [0.0083, 0.083, 0.83, 8.3], "900 K": [0.0076, 0.076, 0.76, 7.1]}}, "undoped_seebeck_coefficient_microvolt_per_K": {"900 K": -569}, "undoped_seebeck_coefficient_with_scattering_by_density_of_states_microvolt_per_K": {"900 K": -760}, "undoped_seebeck_coefficient_by_axis_microvolt_per_K": {"a": {"900 K": -677}, "b": {"900 K": -41}, "c": {"900 K": -582}}, "undoped_conductivity_over_relaxation_time_1e18_per_ohm_m_s": {"900 K": 0.0016}, "undoped_conductivity_over_relaxation_time_by_axis_1e18_per_ohm_m_s": {"a": {"900 K": 0.0032}, "b": {"900 K": 0.00067}, "c": {"900 K": 0.00081}}, "undoped_carriers_of_each_sign_per_cm3": {"900 K": 1.6e+16}, "fermi_level_below_the_valence_band_top_eV": {"300 K": [-0.09, -0.03, 0.05, 0.2], "600 K": [-0.25, -0.13, 0.0, 0.16], "900 K": [-0.45, -0.27, -0.09, 0.12]}, "conductivity_mass_in_electron_masses": {"300 K": [1.0, 1.0, 1.1, 1.5], "600 K": [1.3, 1.3, 1.4, 1.7], "900 K": [1.7, 1.7, 1.7, 2.1]}, "seebeck_mass_in_electron_masses": {"300 K": [1.2, 1.2, 1.3, 2.7], "600 K": [1.7, 1.7, 1.8, 2.4], "900 K": [2.0, 2.0, 2.1, 2.3]}, "highest_power_factor_over_relaxation_time_1e10_W_per_m_K2_s": {"300 K": 11, "600 K": 26, "900 K": 36}, "doping_at_that_power_factor_per_cm3": {"300 K": 1e+21, "600 K": 1e+21, "900 K": 1e+21}, "seebeck_coefficient_at_that_power_factor_microvolt_per_K": {"300 K": 77, "600 K": 128, "900 K": 164}, "with_a_coefficient_of_at_least_100_microvolt_per_K": {"highest_power_factor_over_relaxation_time_1e10_W_per_m_K2_s": {"300 K": 6.5}, "doping_at_that_power_factor_per_cm3": {"300 K": 3e+20}, "seebeck_coefficient_at_that_power_factor_microvolt_per_K": {"300 K": 100}}, "gap_of_these_bands_eV": 1.37}, "structure": {"cell": {"a": 7.624, "b": 8.715, "c": 10.742}, "sites": [["Ag", "8b", 0.25, 0.25, 0], ["Au", "4a", 0, 0, 0.1752], ["P", "4a", 0, 0, 0.7515], ["S", "8c", 0, 0.2011, 0.8431], ["S", "8d", 0.2063, 0, 0.6175]], "relaxed_in": "r²SCAN", "starting_structure": "a calculated one from the Alexandria database"}, "ground_state": {"method": "r²SCAN", "program": "dft", "energy_above_hull_meV_per_atom": 59, "magnetic_order": "none"}, "notes_on_the_results": {"notes": ["The bands have a gap of 1.37 eV, against a gap of 1.37 eV without spin–orbit coupling.", "Within 0.3 eV of their top, the valence bands have maxima at the zone-boundary point k = (1, 0, 0) (one valley), at a point near k = (0.58, 0.58, 0) (4 valleys, in one spin–orbit branch, 0.16 eV lower), at a point near k = (0.53, 0.61, 0) (4 valleys, in one spin–orbit branch, 0.19 eV lower), at a point near k = (0.86, 0, 0) (2 valleys, in one spin–orbit branch, 0.26 eV lower) and further off at other points. Here k is in the reciprocal axes of the conventional cell. Valleys with a barrier of under 15 meV between them count as one. Where the coupling parts the spins, a valley that is named for a point may lie beside it.", "At 900 K and light doping, the undoped crystal's own electrons and holes shrink the second set's values, which then hang on the gap.", "The undoped values hang on the gap, and the coefficient above all on the assumption that electrons and holes have the same relaxation time. At 900 K they hold only for a perfect crystal, since a real one's defects can outnumber so few carriers. At 300 and 600 K the gap is too wide for the sums to give them.", "The highest power factor is sought among the dopings of 10¹⁷ to 10²¹ per cm³ that give the coefficient the carriers' own sign, and leave the Fermi level within 0.5 eV of the gap. At 300 and 900 K it is still rising at one of those limits. At 300 K its coefficient is under 100 μV/K in size, so the carriers' own conduction of heat would leave a poor thermoelectric."]}, "run_times": {"this_property": ["r²SCAN+SOC single point with band energies, 4 runs (8 atoms, 4×4×4 k-mesh): from 14 s (bands at 38 k-points) to 33 s (bands at 145 k-points) on 16 vCPUs (Intel Xeon), summing to 1.7 min.", "BoltzTraP2, band interpolation and Boltzmann transport (8 atoms, 16 bands, 285 irreducible k-points): 18 s on 4 vCPUs (AMD EPYC).", "BoltzTraP2, band interpolation and search for valleys (8 atoms, 16 bands, 285 irreducible k-points): 13 s on 4 vCPUs (AMD EPYC).", "Together these used 30 vCPU-minutes."]}}